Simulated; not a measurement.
{"formula": "SrIn4", "space_group": "I4/mmm", "property": "surface energy and work function", "of": {"face": "(1 0 1)", "termination": "half a plane of Sr, with In at 1.14 Å beneath it as cut"}, "method": {"name": "r²SCAN on a slab", "program": "dft", "known_error": "In our r²SCAN tests, work functions were 0.2 eV too low on average and up to 0.7 (37 faces of 16 crystals), and five elements' mean surface energies within 21% of measurement; compounds' are untested."}, "notes": ["The surface stress is rough: in our test on one face of a metal, it went from 0.8 to 1.9 N/m with the mesh and the thickness.", "The cut leaves half of one plane on each side, and a face that ends in a whole plane can have very different values.", "The cut breaks 24.9 Sr–In (3.74 to 3.90 Å) and 12.5 In–In (2.95 to 3.47 Å) bonds per nm², for the two new faces together.", "The slab is bare and stoichiometric. A learned potential (PET-OMat) chose its cut and starting positions, from which r²SCAN relaxed it, with its middle held. A reconstruction may have been missed, and no other thickness was tried."], "structure": {"cell": {"a": 4.905, "c": 12.128}, "sites": [["Sr", "2a", 0, 0, 0], ["In", "4d", 0, 0.5, 0.25], ["In", "4e", 0, 0, 0.3856]], "relaxed_in": "r²SCAN", "starting_structure": "a calculated one from the Materials Project", "slab": {"atoms": 40, "thickness_A": 18.2, "surface_cell": {"a": 4.91, "b": 13.08, "gamma": 90.0}}}, "values": {"surface_energy_J_per_m2": 0.55, "work_function_eV": 3.21, "tensile_surface_stress_averaged_over_directions_N_per_m": 0.8, "outer_atoms_move_out_from_slab_middle_A": {"Sr": -0.56}}, "ground_state": {"method": "r²SCAN", "program": "dft", "energy_above_hull_meV_per_atom": 0, "magnetic_order": "none"}, "notes_on_the_results": {"notes": ["Another cut of this face gives 0.57 J/m², as the mean of its two sides."]}, "run_times": {"this_property": ["The learned potential PET-OMat, first guess at the structure, which DFT may not use (5 atoms): 11 s on 4 vCPUs (Intel Xeon).", "The learned potential PET-OMat, screening and relaxations of candidate slabs, 3 runs (at most 112 atoms): from 44 s (1 face) to 2.5 min (12 faces) on 16 vCPUs, summing to 4.2 min.", "r²SCAN relaxation in a fixed cell, 5 runs (cell with vacuum): from 22 s (15 atoms, 64 k-points, 6 steps) to 2.7 min (30 atoms, 32 k-points, 8 steps) on 16 vCPUs (AMD EPYC), summing to 6.1 min.", "r²SCAN single point, 7 runs: from 24 s (10 atoms, 900 k-points) to 68 s (40 atoms, 60 k-points, cell with vacuum) on 16 vCPUs (AMD EPYC), summing to 5.4 min.", "r²SCAN single point, 3 runs (5 atoms): from 40 s (1,584 k-points) to 59 s (1,408 k-points) on 4 vCPUs (AMD EPYC), summing to 2.6 min.", "Together these used 4.4 vCPU-hours.", "These runs were for 5 cuts of its faces together."]}}